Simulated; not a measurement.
{"formula": "La2Ag2Zn", "space_group": "C2/m", "property": "magnetic ground state among collinear orders", "method": {"name": "r²SCAN", "program": "dft", "known_error": "On metals with no moment on V to Ni or in an f shell in our tests, it told rightly whether a magnet has a net moment or is an antiferromagnet in 4 of 7, gave moments to 7 of 18 that have no magnetic order, and made weak magnets' moments several times too large. Its competing phases and elements may have used any of our builds. Put on one zero, their energies agreed within 0.13 meV per atom in nine of ten, but about one magnetic run in fifty ended in another state."}, "notes": ["The moments are spins alone, and a site's is that within a sphere whose radius is about 0.4 of its atom's shortest bond.", "A label such as La2 counts that element's sites, in the structure's order."], "caution": "Some of these results are doubtful; see the notes after them.", "structure": {"cell": {"a": 10.924, "b": 4.6, "c": 11.35, "beta": 115.93}, "sites": [["La", "4i", 0.0236, 0, 0.3459], ["La", "4i", 0.1963, 0, 0.114], ["Ag", "4i", 0.3529, 0, 0.4353], ["Ag", "4i", 0.4888, 0, 0.1196], ["Zn", "4i", 0.2731, 0, 0.6547]], "relaxed_in": "r²SCAN", "starting_structure": "a calculated one from the Alexandria database"}, "values": {"magnetic_order": "ferromagnetic", "kind_of_order_is_decided_in_this_method": false, "net_moment_μB_per_formula_unit": 0.21, "magnetisation_T": 0.019, "site_moments_μB": {"La2": 0.05}, "spin_polarisation_at_fermi_level_percent": -6}, "ground_state": {"method": "r²SCAN", "program": "dft", "energy_above_hull_meV_per_atom": 25}, "notes_on_the_results": {"notes": ["The polarisation is averaged over about 0.1 eV, and is negative since it favours the minority spin.", "The magnetic order is undecided, since a rougher run with opposed spins, which are slight within the atomic spheres, ended near or below parallel spins and wasn't followed up. The values are for the lowest of the other states. DFT often gives a metal weak moments that the real one lacks, so this one's may not be real.", "No state is clearly lower than this one, of those found from seven collinear starts. One rougher run, whose opposed spins are slight within the atomic spheres, ended 0.4 meV per magnetic atom below parallel spins, and isn't counted among the other states. The atoms that count as magnetic here are half of the La."]}}